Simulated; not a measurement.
{"formula": "Fe2Rh3Pd2", "space_group": "Cmmm", "property": "relaxed structure and formation energy", "method": {"name": "r²SCAN", "program": "dft", "known_error": "On magnetic metals in our tests, it missed measured formation enthalpies by 0.08 eV per atom and volumes by 2% on average. Its competing phases and elements may have used any of our builds. Put on one zero, their energies agreed within 0.13 meV per atom in nine of ten, but about one magnetic run in fifty ended in another state."}, "notes": ["A learned potential took the relaxation's first steps, and DFT finished it. No distortion of lower symmetry was looked for, except any that an order of spins or orbitals brings, so the crystal may be unstable against one.", "The hull is built from a list of measured and predicted phases of these elements, in the same method. Most of those were relaxed by a learned potential and then loosely by DFT, which in a few left the potential's cell as it was.", "In our tests the cohesive energies of 22 transition metals missed by 0.4 eV per atom on average, and a compound carries its elements' errors in proportion.", "The states at the Fermi level are averaged over about 0.1 eV.", "A label such as Rh1 counts that element's sites, in the structure's order.", "The formation energy is relative to ferromagnetic bcc Fe, fcc Rh and fcc Pd (ferromagnetic in r²SCAN, unlike the real metal; the moments lower that metal by about 10 meV per Pd atom).", "Our list of phases has no other structure of this formula, so none was compared.", "r²SCAN puts the magnetic metals Cr, Fe and Co too low in energy beside many of their compounds, so one that has been made can seem unstable, most of all where that element is among its competing phases. In our tests, the formation energies of CoSb, Co₂P, Zr₂Co, HfCo₂, FeGe, FeSi and Cr₃Si lay about 0.1 to 0.2 eV per atom above measured ones, but those of Pt's alloys with Cr or Fe (CrPt₃, FePt, FePt₃ and Fe₃Pt) lay about as far below.", "r²SCAN can give a metal moments that are too large, or that the real one lacks, and can choose the wrong order."], "values": {"formation_energy_eV_per_atom": -0.047, "energy_above_hull_meV_per_atom": 108, "cohesive_energy_eV_per_atom": 4.88, "band_gap_eV": 0.0, "states_at_fermi_level_per_eV_per_atom": 0.93, "unenhanced_sommerfeld_coefficient_mJ_per_K2_per_mol_of_atoms": 2.19, "density_g_per_cm3": 10.73, "volume_Å3_per_atom": 14.0, "magnetic_order": "antiferromagnetic", "kind_of_order_is_decided_in_this_method": true, "net_moment_μB_per_formula_unit": 0.0, "dimensions_of_bonding": 3, "is_polar": false, "nearest_neighbours_Å": {"Fe–Pd": 2.63, "Fe–Rh": 2.64, "Rh–Rh": 2.69}, "neighbours": {"Fe": "4 Pd at 2.63 Å, 4 Rh at 2.64 Å and 4 Fe at 2.70 Å [cuboctahedron]", "Rh1": "12 Rh (8 at 2.69 and 4 at 2.70 Å) [cuboctahedron]", "Rh2": "4 Fe at 2.64 Å and 8 Rh (4 at 2.69 and 4 at 2.70 Å) [cuboctahedron]", "Pd": "4 Fe at 2.63 Å and 6 Pd (4 at 2.70 and 2 at 2.74 Å)"}, "shortest_distances_of_other_pairs_Å": {"Rh–Pd": 3.62}, "lowest_mixture_of_other_formulas": [{"formula": "Fe2Pd7", "space_group": "Fmmm", "share_of_atoms": 0.367, "formation_energy_eV_per_atom": -0.157, "structure_is_by_analogy": true}, {"formula": "FeRh", "space_group": "Pm-3m", "share_of_atoms": 0.333, "formation_energy_eV_per_atom": -0.235, "structure_is_from": "the Materials Project"}, {"formula": "FeRh7", "space_group": "Fm-3m", "share_of_atoms": 0.299, "formation_energy_eV_per_atom": -0.065, "structure_is_from": "Alexandria"}], "energy_above_that_mixture_meV_per_atom": 108}, "structure": {"cell": {"a": 2.7, "b": 26.835, "c": 2.704}, "sites": [["Fe", "4i", 0, 0.1382, 0], ["Rh", "2a", 0, 0, 0], ["Rh", "4j", 0, 0.4294, 0.5], ["Pd", "4j", 0, 0.2944, 0.5]], "relaxed_in": "r²SCAN", "before_relaxation": {"source": "a calculated one from the Alexandria database", "space_group": "Cmmm", "cell": {"a": 2.718, "b": 26.97, "c": 2.72}, "sites": [["Fe", "4i", 0, 0.1381, 0], ["Rh", "2a", 0, 0, 0], ["Rh", "4j", 0, 0.4286, 0.5], ["Pd", "4j", 0, 0.2946, 0.5]]}}, "run_times": {"relaxation_and_ground_state": ["The learned potential PET-OMat, first guess at the structure, which DFT may not use (7 atoms): 6 s on 4 vCPUs (AMD EPYC).", "r²SCAN single point, 7 runs (7 atoms): from 10 s (585 k-points, light settings) to 24 s (585 k-points, spin-polarised, light settings) on 4 vCPUs (AMD EPYC), summing to 2.0 min.", "r²SCAN single point, 17 runs (spin-polarised): from 10 s (7 atoms, 1,040 k-points, light settings) to 68 s (28 atoms, 260 k-points, light settings) on 16 vCPUs (AMD EPYC), summing to 7.5 min.", "r²SCAN relaxation, 5 runs (spin-polarised): from 16 s (7 atoms, 630 k-points, 4 steps) to 61 s (14 atoms, 450 k-points, 4 steps) on 16 vCPUs (AMD EPYC), summing to 3.3 min.", "r²SCAN single point with band energies (14 atoms, 450 k-points, bands at 234 k-points, spin-polarised): 57 s on 16 vCPUs (AMD EPYC).", "Together these used 3.3 vCPU-hours."]}}